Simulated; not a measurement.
{"formula": "CuInHfS3", "space_group": "P2_1/m", "property": "relaxed structure and formation energy", "method": {"name": "r²SCAN", "program": "dft", "known_error": "On compounds other than oxides and halides in our tests, it missed measured formation enthalpies by 0.06 eV per atom and volumes by 1.6% on average. Its competing phases and elements may have used any of our builds. Put on one zero, their energies agreed within 0.13 meV per atom in nine of ten, but about one magnetic run in fifty ended in another state."}, "notes": ["A learned potential took the relaxation's first steps, and DFT finished it. No distortion of lower symmetry was looked for, except any that an order of spins or orbitals brings, so the crystal may be unstable against one.", "The values with spin–orbit coupling rest on a further run, with no atom moved. All the others leave it out.", "The hull is built from a list of measured and predicted phases of these elements, in the same method. Most of those were relaxed by a learned potential and then loosely by DFT, which in a few left the potential's cell as it was.", "In our tests the cohesive energies of 22 transition metals missed by 0.4 eV per atom on average, and a compound carries its elements' errors in proportion.", "A label such as S1 counts that element's sites, in the structure's order.", "Our list of phases has no other structure of this formula, so none was compared.", "r²SCAN puts Cu's and Ag's filled d levels too high, so such a compound's gap is typically 0.6 to 1.1 eV too narrow, and can close."], "structure": {"cell": {"a": 7.821, "b": 3.697, "c": 9.82, "beta": 112.63}, "sites": [["Cu", "2e", 0.0753, 0.25, 0.1013], ["In", "2e", 0.2786, 0.25, 0.8087], ["Hf", "2e", 0.6941, 0.25, 0.6623], ["S", "2e", 0.0834, 0.25, 0.3378], ["S", "2e", 0.5529, 0.25, 0.3741], ["S", "2e", 0.7597, 0.25, 0.9316]], "relaxed_in": "r²SCAN", "before_relaxation": {"source": "a calculated one from the Open Quantum Materials Database", "space_group": "P2_1/m", "cell": {"a": 7.868, "b": 3.701, "c": 9.687, "beta": 112.09}, "sites": [["Cu", "2e", 0.0756, 0.25, 0.103], ["In", "2e", 0.2752, 0.25, 0.8012], ["Hf", "2e", 0.6956, 0.25, 0.6617], ["S", "2e", 0.0856, 0.25, 0.3452], ["S", "2e", 0.5488, 0.25, 0.371], ["S", "2e", 0.7597, 0.25, 0.9345]]}}, "values": {"formation_energy_eV_per_atom": -1.08, "energy_above_hull_meV_per_atom": 58, "cohesive_energy_eV_per_atom": 4.67, "band_gap_eV": 0.8, "gap_is_direct": false, "least_direct_gap_eV": 0.87, "density_g_per_cm3": 5.74, "volume_Å3_per_atom": 21.84, "magnetic_order": "none", "formation_energy_with_spin_orbit_eV_per_atom": -1.075, "band_gap_with_spin_orbit_eV": 0.8, "least_direct_gap_with_spin_orbit_eV": 0.87, "dimensions_of_bonding": 3, "is_polar": false, "nearest_neighbours_Å": {"Cu–S": 2.3, "Hf–S": 2.49, "In–S": 3.19}, "neighbours": {"Cu": "4 S (1 at 2.30, 2 at 2.35 and 1 at 2.39 Å), 2 Cu at 2.64 Å and 2 Hf at 2.97 Å [CuS₄ tetrahedron, angles 104 to 112°]", "In": "7 S at 3.19 to 3.48 Å, 2 In at 3.70 Å and 3 Cu (2 at 3.71 and 1 at 3.78 Å)", "Hf": "6 S at 2.49 to 2.61 Å, 2 Cu at 2.97 Å and 2 Hf at 3.70 Å [HfS₆ octahedron, angles 82 to 98°]", "S1": "1 Cu at 2.30 Å, 2 Hf at 2.54 Å and 2 In at 3.22 Å", "S2": "3 Hf (2 at 2.60 and 1 at 2.61 Å) and 2 In at 3.19 Å", "S3": "3 Cu (2 at 2.35 and 1 at 2.39 Å), 1 Hf at 2.49 Å and 3 In (2 at 3.25 and 1 at 3.48 Å)"}, "lowest_mixture_of_other_formulas": [{"formula": "HfS2", "space_group": "P-3m1", "share_of_atoms": 0.5, "formation_energy_eV_per_atom": -1.804, "structure_is_from": "the Materials Project"}, {"formula": "InS", "space_group": "P6_3/mmc", "share_of_atoms": 0.333, "formation_energy_eV_per_atom": -0.707, "structure_is_by_analogy": true}, {"formula": "Cu", "share_of_atoms": 0.167}], "energy_above_that_mixture_meV_per_atom": 58}, "notes_on_the_results": {"notes": ["Through its 4 S, Cu shares edges with 2 Cu, 3 In and 2 Hf, and corners with 2 Cu (Cu–S–Cu 104°), 5 In and 1 Hf. Through its 7 S, In shares faces with 2 In and 1 Hf, edges with 3 Cu, 2 In and 1 Hf, and corners with 5 Cu and 8 Hf. Through its 6 S, Hf shares a face with 1 In, edges with 2 Cu, 1 In and 4 Hf, and corners with 1 Cu and 8 In.", "The formation energy is relative to fcc Cu, tetragonal In, hcp Hf and orthorhombic S₈.", "The InS in the mixture lies 5 meV per atom below a measured form, which is in space group Pnnm (COD 1540925).", "No moments survive from a start with parallel spins.", "The band gap is indirect, from Γ to a point near k = (0.07, 0, 0.28). At their nearest, the two edges' k-points lie 0.23 Å⁻¹ apart. The least direct gap lies at a point near k = (0.07, 0, 0.19). Here k is in the reciprocal axes of the conventional cell."]}, "run_times": {"relaxation_and_ground_state": ["The learned potential PET-MAD, first guess at the structure, which DFT may not use (12 atoms): 11 s on 4 vCPUs (AMD EPYC).", "r²SCAN single point, 3 runs (12 atoms): from 8 s (48 k-points) to 18 s (144 k-points) on 4 vCPUs (AMD EPYC), summing to 42 s.", "r²SCAN relaxation, 2 runs (12 atoms): 10 s (144 k-points, 2 steps) and 20 s (72 k-points, 10 steps) on 16 vCPUs (AMD EPYC).", "r²SCAN single point with band energies, 2 runs (12 atoms, 100 k-points): 9 s (bands at 54 k-points) and 14 s (bands at 163 k-points) on 16 vCPUs (AMD EPYC).", "r²SCAN single point with band energies (12 atoms, 100 k-points, bands at 11 k-points): 14 s on 4 vCPUs (AMD EPYC).", "r²SCAN+SOC single point with band energies (12 atoms, 48 k-points, bands at 15 k-points): 13 s on 16 vCPUs (AMD EPYC).", "Together these used 22 vCPU-minutes."]}}